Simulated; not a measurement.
{"series": "BHI* → BH* + I*, on the clean faces of conductors", "what_changes": "the face", "about": "These values are gathered from the members' own records, and the series may have further members that aren't given here. A pair of members is compared in the methods that have both. The methods disagree on it if two put it in opposite orders, each by more than any stated margin, and it's otherwise too close to tell if one is within that margin. Signs are counted likewise. A percentage is null where the mean size is within the margin. Agreement between methods doesn't show that they're right.", "quantities": [{"quantity": "the reaction's energy, in eV", "methods_and_checks": ["Plane-wave PAW DFT. rev-vdW-DF2 made the structures and vibrations, from starts that learned potentials proposed, and r²SCAN+rVV10, optB88-vdW and RPBE are single points on those structures. optB88-vdW is close kin to rev-vdW-DF2, so their agreement shows little, and RPBE has no dispersion, so it binds large fragments too weakly. A star marks what is adsorbed. Each fragment is alone in its cell on a clean face, where a film that grows is crowded and rough. Energies are electronic, with no zero-point energy unless they say so. Against 9 binding energies of H, O and small molecules on Ru, Rh and Ir, derived from measurements, the mean absolute error was 0.33 eV (29% of the mean size) in rev-vdW-DF2, 0.49 (43%) in r²SCAN+rVV10, 0.33 (29%) in optB88-vdW and 0.29 (25%) in RPBE. In rev-vdW-DF2, all of them were too strong. RPBE's error is mostly that of NH₃ and two alkanes, which it binds too weakly or not at all. In rev-vdW-DF2, 7 differences between them of over 0.2 eV (0.61 on average) were 25% off, and 100% had the right sign. So rev-vdW-DF2 missed our pass mark (0.2 eV and 25%, with differences under 50% off and 85% right in sign). Trends between faces are barely tested. No measured case had a halogen, a precursor or a large ligand, or was on Mo or a compound."], "members": [{"member": "Mo(110)", "rev-vdW-DF2": -1.03, "r²SCAN+rVV10": -1.16, "optB88-vdW": -1.02, "RPBE": -0.92}, {"member": "Mo(321)", "rev-vdW-DF2": -1.57, "r²SCAN+rVV10": -1.77, "optB88-vdW": -1.56, "RPBE": -1.67}], "agreement": {"margin": 0.05, "all methods but RPBE": {"on_each_member's_sign": {"agree": 2, "disagree": 0}, "on_each_pair's_order": {"agree": 1, "disagree": 0}}, "all methods": {"on_each_member's_sign": {"agree": 2, "disagree": 0}, "on_each_pair's_order": {"agree": 1, "disagree": 0}}, "r²SCAN+rVV10 against rev-vdW-DF2": {"on_each_member's_sign": {"agree": 2, "disagree": 0}, "on_each_pair's_order": {"agree": 1, "disagree": 0}, "mean_difference": -0.165, "mean_absolute_difference_as_percent_of_the_mean_size": 12.7, "mean_absolute_difference_in_changes_between_members_as_percent_of_their_mean_size": 13.0}, "optB88-vdW against rev-vdW-DF2": {"on_each_member's_sign": {"agree": 2, "disagree": 0}, "on_each_pair's_order": {"agree": 1, "disagree": 0}, "mean_difference": 0.01, "mean_absolute_difference_as_percent_of_the_mean_size": 0.8, "mean_absolute_difference_in_changes_between_members_as_percent_of_their_mean_size": 0.0}, "RPBE against rev-vdW-DF2": {"on_each_member's_sign": {"agree": 2, "disagree": 0}, "on_each_pair's_order": {"agree": 1, "disagree": 0}, "mean_difference": 0.005, "mean_absolute_difference_as_percent_of_the_mean_size": 8.1, "mean_absolute_difference_in_changes_between_members_as_percent_of_their_mean_size": 38.9}}}, {"quantity": "the barrier, as the rise from the reactants to the highest of them, the top and the products, in eV", "methods_and_checks": ["Plane-wave PAW DFT. rev-vdW-DF2 made the structures and vibrations, from starts that learned potentials proposed, and r²SCAN+rVV10, optB88-vdW and RPBE are single points on those structures. optB88-vdW is close kin to rev-vdW-DF2, so their agreement shows little, and RPBE has no dispersion, so it binds large fragments too weakly. A star marks what is adsorbed. Each fragment is alone in its cell on a clean face, where a film that grows is crowded and rough. Energies are electronic, with no zero-point energy unless they say so. Against 15 barriers of small molecules on Ru, Rh, Ir and NiAl, derived from measurements (three are those of functionals that match molecular beams, one of them RPBE), the mean absolute error was 0.41 eV (46% of the mean size) in rev-vdW-DF2, 0.50 (55%) in r²SCAN+rVV10, 0.35 (39%) in optB88-vdW and 0.16 (18%) in RPBE. On average rev-vdW-DF2 put the 7 from the gas 0.56 eV (77%) too low, the 5 splittings on the surface 0.29 eV (31%) too low and the 3 recombinations 0.28 eV (22%) too high. In rev-vdW-DF2, 29 differences between them of over 0.2 eV (0.87 on average) were 58% off, and 86% had the right sign. So rev-vdW-DF2 missed our pass mark (0.2 eV and 25%, with differences under 50% off and 85% right in sign). RPBE met it. Trends between faces are barely tested. No measured case had a halogen, a precursor or a large ligand, or was on Mo or a silicide."], "members": [{"member": "Mo(110)", "note": "On the lowest proposed path DFT found no saddle, and its start relaxed straight to the products.", "rev-vdW-DF2": 0.0, "r²SCAN+rVV10": 0.0, "optB88-vdW": 0.0, "RPBE": 0.02}, {"member": "Mo(321)", "rev-vdW-DF2": 0.02, "r²SCAN+rVV10": 0.02, "optB88-vdW": 0.01, "RPBE": 0.01}], "agreement": {"margin": 0.05, "all methods but RPBE": {"on_each_member's_sign": {"agree": 0, "disagree": 0, "too_close_to_tell": 2}, "on_each_pair's_order": {"agree": 0, "disagree": 0, "too_close_to_tell": 1}}, "all methods": {"on_each_member's_sign": {"agree": 0, "disagree": 0, "too_close_to_tell": 2}, "on_each_pair's_order": {"agree": 0, "disagree": 0, "too_close_to_tell": 1}}, "r²SCAN+rVV10 against rev-vdW-DF2": {"on_each_member's_sign": {"agree": 0, "disagree": 0, "too_close_to_tell": 2}, "on_each_pair's_order": {"agree": 0, "disagree": 0, "too_close_to_tell": 1}, "mean_difference": 0.0, "mean_absolute_difference_as_percent_of_the_mean_size": null, "mean_absolute_difference_in_changes_between_members_as_percent_of_their_mean_size": null}, "optB88-vdW against rev-vdW-DF2": {"on_each_member's_sign": {"agree": 0, "disagree": 0, "too_close_to_tell": 2}, "on_each_pair's_order": {"agree": 0, "disagree": 0, "too_close_to_tell": 1}, "mean_difference": -0.005, "mean_absolute_difference_as_percent_of_the_mean_size": null, "mean_absolute_difference_in_changes_between_members_as_percent_of_their_mean_size": null}, "RPBE against rev-vdW-DF2": {"on_each_member's_sign": {"agree": 0, "disagree": 0, "too_close_to_tell": 2}, "on_each_pair's_order": {"agree": 0, "disagree": 0, "too_close_to_tell": 1}, "mean_difference": 0.005, "mean_absolute_difference_as_percent_of_the_mean_size": null, "mean_absolute_difference_in_changes_between_members_as_percent_of_their_mean_size": null}}}]}